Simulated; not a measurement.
{"formula": "Y2I3", "space_group": "C2/m", "property": "band gap", "method": {"name": "HSE06, without phonons or spin–orbit coupling, but for the values that name the coupling", "program": "dft", "known_error": "In our tests on 27 semiconductors to which it gave under 1 eV, HSE06 missed the measured gap by 0.2 eV on average."}, "notes": ["HSE06's band edges were sought on its k-mesh, at points where the ground state's bands lie at or near their edges, and where its own levels pointed to a narrower gap. So a place that symmetry doesn't fix is usually taken from those bands, and is only rough.", "The change that spin–orbit coupling makes to the gap is from HSE06 made self-consistent with it.", "Coordinates of k are in the reciprocal axes of the conventional cell."], "structure": {"cell": {"a": 18.617, "b": 4.067, "c": 10.879, "beta": 109.92}, "sites": [["Y", "4i", 0.0805, 0, 0.4649], ["Y", "4i", 0.4212, 0, 0.252], ["I", "4i", 0.1438, 0, 0.964], ["I", "4i", 0.294, 0, 0.3678], ["I", "4i", 0.4179, 0, 0.7546]], "relaxed_in": "r²SCAN+rVV10", "starting_structure": "a calculated one from the Alexandria database"}, "values": {"band_gap_eV": 0.95, "gap_type": "indirect", "valence_top_at": "Γ", "conduction_bottom_at": "near k = (0, 0.44, 0.5)", "least_direct_gap_eV": 1.16, "least_direct_gap_at": "Γ", "band_gap_with_spin_orbit_eV": 0.95, "least_direct_gap_with_spin_orbit_eV": 1.15}, "ground_state": {"method": "r²SCAN+rVV10", "program": "dft", "energy_above_hull_meV_per_atom": 27, "band_gap_eV": 0.64, "band_gap_with_spin_orbit_eV": 0.63, "magnetic_order": "none"}, "run_times": {"this_property": ["HSE06 single point with band energies (10 atoms, 60 k-points, bands at 7 k-points): 44 s on 32 vCPUs (Intel Xeon).", "HSE06 single point with band energies (10 atoms, 15 k-points, bands at 2 k-points): 19 s on 16 vCPUs (Intel Xeon).", "HSE06+SOC single point with band energies (10 atoms, 15 k-points, bands at 2 k-points): 55 s on 32 vCPUs (Intel Xeon).", "Together these used 58 vCPU-minutes."]}}